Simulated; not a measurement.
{"formula": "AgP3Se6", "space_group": "C2", "property": "Seebeck coefficient against doping and temperature", "of": {"carriers": "holes"}, "method": {"name": "Boltzmann equation at a constant relaxation time, on HSE06's bands with spin–orbit coupling, as our own script fitted them to its levels and r²SCAN's", "program": "The DFT code and BoltzTraP2 26.3.1", "known_error": "In our only tests with gaps over 1 eV in r²SCAN, on three oxides and TiCoSb, whose gaps reach 2.2 eV, it fell short of all 14 measured coefficients, typically by a third."}, "notes": ["BoltzTraP2 interpolated the bands from 364 k-points that symmetry leaves distinct, and misses further points near the edges by about 2 meV.", "Each mass is that of one parabolic band with as many holes and the same conductivity or Seebeck coefficient.", "The values without an axis are for grains of all orientations side by side. In so low a symmetry the axes are the conductivity's principal ones, which are found anew at each doping and temperature.", "While one sign of carrier conducts, the coefficient depends on how the relaxation time changes with energy, and not on its length. The second set of values has scattering in proportion to the density of states, which in doped crystals missed measurements by more, nearly always falling short, and sometimes had the wrong sign.", "The highest power factor is sought among the dopings of 10¹⁷ to 10²¹ per cm³ that give the coefficient the carriers' own sign, and leave the Fermi level within 0.5 eV of the gap.", "Doping only moves the Fermi level in the static crystal's bands, which is crude at 10²¹ per cm³. Phonon drag and polarons are left out, and whether the crystal can be so doped or so heated isn't calculated.", "The remaining notes are on the crystal's structure and ground state.", "r²SCAN+rVV10 puts Cu's and Ag's filled d levels too high, so such a compound's gap is typically 0.6 to 1.1 eV too narrow, and can close."], "caution": "The crystal's structure or ground state is in some doubt; see the notes after the results.", "values": {"net_doping_per_cm3": [1e+18, 1e+19, 1e+20, 1e+21], "seebeck_coefficient_microvolt_per_K": {"300 K": [442, 249, 96, 31], "600 K": [544, 348, 170, 62], "900 K": [609, 412, 226, 88]}, "seebeck_coefficient_with_scattering_by_density_of_states_microvolt_per_K": {"300 K": [387, 196, 51, -11], "600 K": [476, 280, 106, -8], "900 K": [532, 335, 149, 5]}, "seebeck_coefficient_by_axis_microvolt_per_K": {"best conducting": {"300 K": [436, 244, 93, 22], "600 K": [537, 341, 164, 48], "900 K": [599, 402, 215, 73]}, "second": {"300 K": [450, 257, 104, 42], "600 K": [559, 363, 185, 79], "900 K": [630, 433, 246, 105]}, "third": {"300 K": [446, 252, 91, 30], "600 K": [539, 343, 162, 58], "900 K": [600, 404, 216, 84]}}, "conductivity_over_relaxation_time_1e18_per_ohm_m_s": {"300 K": [0.044, 0.43, 4.0, 28], "600 K": [0.04, 0.4, 3.7, 26], "900 K": [0.035, 0.35, 3.3, 24]}, "conductivity_over_relaxation_time_by_axis_1e18_per_ohm_m_s": {"best conducting": {"300 K": [0.071, 0.7, 6.1, 37], "600 K": [0.061, 0.61, 5.6, 35], "900 K": [0.052, 0.52, 4.9, 31]}, "second": {"300 K": [0.035, 0.35, 3.4, 32], "600 K": [0.034, 0.34, 3.4, 31], "900 K": [0.033, 0.33, 3.3, 28]}, "third": {"300 K": [0.026, 0.26, 2.4, 14], "600 K": [0.024, 0.24, 2.2, 14], "900 K": [0.02, 0.2, 1.9, 12]}}, "undoped_seebeck_coefficient_microvolt_per_K": {"900 K": 25}, "undoped_seebeck_coefficient_with_scattering_by_density_of_states_microvolt_per_K": {"900 K": 233}, "undoped_seebeck_coefficient_by_axis_microvolt_per_K": {"best conducting": {"900 K": 111}, "second": {"900 K": -53}, "third": {"900 K": -24}}, "undoped_conductivity_over_relaxation_time_1e18_per_ohm_m_s": {"900 K": 0.0011}, "undoped_conductivity_over_relaxation_time_by_axis_1e18_per_ohm_m_s": {"best conducting": {"900 K": 0.0014}, "second": {"900 K": 0.0011}, "third": {"900 K": 0.0007}}, "undoped_carriers_of_each_sign_per_cm3": {"900 K": 1.6e+16}, "fermi_level_below_the_valence_band_top_eV": {"300 K": [-0.07, 0.0, 0.1, 0.37], "600 K": [-0.2, -0.07, 0.08, 0.35], "900 K": [-0.35, -0.17, 0.03, 0.32]}, "conductivity_mass_in_electron_masses": {"300 K": [0.64, 0.65, 0.71, 1.0], "600 K": [0.71, 0.71, 0.76, 1.1], "900 K": [0.8, 0.8, 0.84, 1.2]}, "seebeck_mass_in_electron_masses": {"300 K": [0.67, 0.67, 0.73, 1.0], "600 K": [0.74, 0.74, 0.79, 1.1], "900 K": [0.82, 0.82, 0.86, 1.0]}, "highest_power_factor_over_relaxation_time_1e10_W_per_m_K2_s": {"300 K": 3.7, "600 K": 12, "900 K": 21}, "doping_at_that_power_factor_per_cm3": {"300 K": 6e+19, "600 K": 3e+20, "900 K": 4e+20}, "seebeck_coefficient_at_that_power_factor_microvolt_per_K": {"300 K": 119, "600 K": 114, "900 K": 136}, "gap_of_these_bands_eV": 1.38}, "structure": {"cell": {"a": 6.254, "b": 11.385, "c": 6.98, "beta": 105.9}, "sites": [["Ag", "2a", 0, 0, 0], ["P", "2a", 0, 0.3367, 0], ["P", "4c", 0.0501, 0.6828, 0.1655], ["Se", "4c", 0.2197, 0.5225, 0.2793], ["Se", "4c", 0.2402, 0.341, 0.747], ["Se", "4c", 0.224, 0.1976, 0.2397]], "relaxed_in": "r²SCAN+rVV10", "starting_structure": "a calculated one, made by putting other elements into a structure from the Materials Project or the Crystallography Open Database and relaxing it with the learned potential PET-OMat"}, "ground_state": {"method": "r²SCAN+rVV10", "program": "dft", "energy_above_hull_meV_per_atom": 13, "magnetic_order": "none"}, "notes_on_the_results": {"notes": ["The bands are r²SCAN's, corrected by a fit to HSE06's own levels at 40 k-points. Near the edges the fit misses a point that is left out of it by about 4 meV, on average.", "The bands have a gap of 1.38 eV, against a gap of 1.01 eV in r²SCAN with spin–orbit coupling.", "Within 0.3 eV of their top, the valence bands have maxima at the zone-boundary point k = (0, 0, 0.5) (one valley). Here k is in the reciprocal axes of the conventional cell. Valleys with a barrier of under 15 meV between them count as one.", "The undoped values hang on the gap, and the coefficient above all on the assumption that electrons and holes have the same relaxation time. At 900 K they hold only for a perfect crystal, since a real one's defects can outnumber so few carriers. At 300 and 600 K the gap is too wide for the sums to give them.", "The remaining notes are on the crystal's structure and ground state.", "The crystal's relaxation moved far from the starting structure."]}, "run_times": {"this_property": ["r²SCAN single point, 2 runs (10 atoms): 11 s (45 k-points) and 29 s (180 k-points) on 4 vCPUs (AMD EPYC).", "r²SCAN single point with band energies, 2 runs (10 atoms, 45 k-points): 12 s (bands at 16 k-points) and 25 s (bands at 77 k-points) on 4 vCPUs (AMD EPYC).", "r²SCAN+SOC single point with band energies, 7 runs (10 atoms, 45 k-points): from 8 s (bands at 10 k-points) to 1.7 min (bands at 72 k-points) on 16 vCPUs, summing to 4.4 min.", "Gaussian-process model of a hybrid's correction to the bands, 3 runs: 2 s each on 4 vCPUs (Intel Xeon), summing to 6 s.", "HSE06+SOC single point with band energies, 3 runs (10 atoms, 3×3×3 k-mesh, light settings): from 1.9 min (bands at 12 k-points) to 2.2 min (bands at 9 k-points) on 16 vCPUs, summing to 6.0 min.", "BoltzTraP2, band interpolation and Boltzmann transport (10 atoms, 14 bands, 364 irreducible k-points): 6 s on 4 vCPUs (Intel Xeon).", "BoltzTraP2, band interpolation and search for valleys (10 atoms, 14 bands, 364 irreducible k-points): 3 s on 4 vCPUs (Intel Xeon).", "Together these used 2.9 vCPU-hours."]}}